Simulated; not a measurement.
{"formula": "Zn2TeSe", "space_group": "R3m", "property": "Raman spectrum", "method": {"name": "harmonic modes at Γ, from force constants by displacements in r²SCAN+rVV10, and Born charges and Raman tensors by perturbation theory in r²SCAN, with Placzek's formula for a powder's areas at 532 nm and 300 K, off resonance", "program": "The DFT code, with our own scripts for the modes, their symmetries and their areas", "known_error": "In our tests on 40 insulators, half of 110 measured Raman lines were met within 1.4%, and nine in ten within 7%; the line of largest area was the one that is measured strongest in 8 of 10 crystals (whose spectra we took from memory), and no efficiency was set against a measured one."}, "notes": ["Strongest means of largest area. Widths aren't calculated, and a narrow line may stand taller.", "Only a few kinds of bond are examined in naming a mode's motion, so it may also stretch others.", "The values leave out spin–orbit coupling.", "The remaining notes are on the crystal's structure and ground state.", "Without spin–orbit coupling, a narrow gap in r²SCAN+rVV10 of a compound of Sb, Te, Hg or Tl can be too wide as well as too narrow.", "With spin–orbit coupling a gap in r²SCAN+rVV10 is usually too narrow, so it needn't be nearer the real one than the gap without."], "caution": "Some of these results are doubtful; see the notes after them.", "structure": {"cell": {"a": 4.151, "c": 20.311}, "sites": [["Zn", "3a", 0, 0, 0], ["Zn", "3a", 0, 0, 0.4894], ["Te", "3a", 0, 0, 0.6189], ["Se", "3a", 0, 0, 0.1201]], "relaxed_in": "r²SCAN+rVV10", "starting_structure": "a calculated one from the Materials Project"}, "values": {"lines_allowed_by_symmetry": 6, "strongest_line_cm-1": 157, "strongest_line_percent_of_area": 56, "strongest_line_efficiency_1e-9_per_cm_per_sr": 170, "total_efficiency_1e-9_per_cm_per_sr": 300, "lines": [{"frequency_cm-1": 47, "symmetry": "E", "area_percent_of_strongest": null, "kinetic_energy_and_motion": "Zn 46%, Se 27%, Te 27%"}, {"frequency_cm-1": 157, "symmetry": "A1", "area_percent_of_strongest": 100, "kinetic_energy_and_motion": "Zn 39%, Se 32%, Te 29%"}, {"frequency_cm-1": 180, "symmetry": "A1", "area_percent_of_strongest": 40, "kinetic_energy_and_motion": "Zn 67%, Te 33%; stretches Zn–Te"}, {"frequency_cm-1": 184, "symmetry": "E", "area_percent_of_strongest": 18, "kinetic_energy_and_motion": "Zn 50%, Se 49%; stretches Zn–Se"}, {"frequency_cm-1": 196, "symmetry": "E", "area_percent_of_strongest": 8, "kinetic_energy_and_motion": "Zn 64%, Te 36%; stretches Zn–Te"}, {"frequency_cm-1": 214, "symmetry": "A1", "area_percent_of_strongest": 11, "kinetic_energy_and_motion": "Zn 55%, Se 45%; stretches Zn–Se"}], "optical_modes_by_where_symmetry_allows_them": {"Raman and infrared": "3A1 + 3E"}, "mean_electronic_permittivity": 7.22}, "ground_state": {"method": "r²SCAN+rVV10", "program": "dft", "energy_above_hull_meV_per_atom": 31, "magnetic_order": "none"}, "notes_on_the_results": {"notes": ["Its lines under 50 cm⁻¹ aren't counted among the strongest, in the shares or in the efficiencies. They lie close to the laser's own line, and their areas go nearly as the inverse square of an unsure frequency. As calculated, and in percent of the strongest line above 50 cm⁻¹, the area is 18 at 47 cm⁻¹.", "In the vibration at 157 cm⁻¹, with the largest move of an atom taken as 0.1 Å, the first-order changes of length include 0.00 to +0.05 Å for Zn–Se (2.44 to 2.51 Å long, and changing most at 2.51) and −0.07 to 0.00 Å for Zn–Te (2.59 to 2.63 Å long, and changing most at 2.59).", "For the three strongest lines above 50 cm⁻¹, the sites with at least 15% of the kinetic energy are: Se (32%), Te (29%) and Zn1 (25%) in the A1 line at 157 cm⁻¹; Zn2 (67%) and Te (33%) in the A1 line at 180 cm⁻¹; Zn2 (50%) and Se (49%) in the E line at 184 cm⁻¹. An element's sites are numbered in the structure's order.", "With a least direct gap of only 1.03 eV in r²SCAN+rVV10, the Raman strengths are rough, and in our test a gap of 1.2 eV gave ZnO the wrong strongest line. They grow fast as a gap narrows, so any error in the gap shows in them, and a laser of 2.33 eV that is near the real gap, or above it, gives other strengths, by resonance.", "Polar modes are given at their transverse frequencies, with only the Raman area that is scattered within about 15 cm⁻¹ of those. Their longitudinal and oblique waves scatter at other frequencies, up to 238 cm⁻¹, and are left out of the lines, the total and the shares.", "A separate calculation of its harmonic spectrum, by frozen waves, found no imaginary mode at its own wavevectors.", "The remaining notes are on the crystal's structure and ground state.", "Another structure of this formula, one from Alexandria in space group I-42d, lies 17 meV per atom below the crystal."]}, "run_times": {"this_property": ["r²SCAN+rVV10 finite-difference Γ-point phonons with their ground state (4 atoms, 256 k-points): 34 s on 4 vCPUs (AMD EPYC 9R45).", "r²SCAN DFPT permittivity and Born charges with their ground state (4 atoms, 256 k-points, 864-point k-mesh for the density and further k-points of its own for the field's response): 63 s on 4 vCPUs (AMD EPYC).", "r²SCAN DFPT Raman tensors and χ⁽²⁾ with their ground state (4 atoms, 6×6×6 k-mesh, 13×13×13 k-mesh for the density and further k-points of its own for the field's response): 6.6 min on 16 vCPUs (AMD EPYC).", "Together these used 1.9 vCPU-hours."]}}